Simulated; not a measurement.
{"formula": "Tb7RhBr12", "space_group": "R-3", "property": "effective masses", "method": {"name": "r²SCAN+rVV10 without spin–orbit coupling or phonons, as the bare bands' conductivity masses, averaged over each edge's carriers at 300 K", "program": "Our DFT code and BoltzTraP2 26.3.1", "known_error": "We have no test on the edges of a gap that may lie between d levels, whose masses depend strongly on the functional."}, "notes": ["A carrier's mass is the harmonic mean over directions.", "The distance to the next band is the least at one k-point, among the states within 0.1 eV of the edge.", "Real 4f levels, which are left out, can lie within the gap, and then take the place of a band edge.", "Coordinates of k are in the reciprocal axes of the conventional cell.", "The remaining notes are on the crystal's structure and ground state.", "Tb is calculated as trivalent, with its 4f electrons held in the core, so their moment and levels are left out. Its PAW file is pslibrary's, regenerated with an added f projector that was set by agreement with VASP."], "caution": "Some of these results are doubtful; see the notes after them.", "structure": {"cell": {"a": 14.581, "c": 10.064}, "sites": [["Tb", "3a", 0, 0, 0], ["Tb", "18f", 0.0455, 0.1673, 0.3505], ["Rh", "3b", 0, 0, 0.5], ["Br", "18f", 0.0187, 0.5877, 0.1612], ["Br", "18f", 0.0495, 0.1798, 0.8434]], "relaxed_in": "r²SCAN+rVV10", "starting_structure": "a calculated one from the Materials Project"}, "values": {"electron_mass_mₑ": 3.0, "electron_masses_by_direction_mₑ": {"in the ab plane": 4.4, "along c": 1.8}, "electron_density_of_states_mass_mₑ": 6.2, "effective_density_of_conduction_states_at_300_K_per_cm3": 3.9e+20, "conduction_bottom_at": "near k = (0, 0, 0.4)", "distance_to_the_next_conduction_band_eV": 0.15, "hole_mass_mₑ": 1.7, "hole_masses_by_direction_mₑ": {"in the ab plane": 1.5, "along c": 2.8}, "hole_density_of_states_mass_mₑ": 5.4, "effective_density_of_valence_states_at_300_K_per_cm3": 3.1e+20, "valence_top_at": "near k = (0.37, −0.03, 0.18)", "distance_to_the_next_valence_band_eV": 0.0}, "ground_state": {"method": "r²SCAN+rVV10", "program": "our DFT code", "energy_above_hull_meV_per_atom": 7, "magnetic_order_without_4f_moments": "none"}, "notes_on_the_results": {"notes": ["The gap of these bands, 0.16 eV, is well under HSE06's, 0.47, but HSE06 can overstate the gaps of such compounds, so either may be the nearer.", "The remaining notes are on the crystal's structure and ground state.", "In r²SCAN+rVV10, a gap as narrow as this crystal's is often half the real one, or less."]}, "run_times": {"this_property": ["Our DFT code, r²SCAN+rVV10 single point with band energies, 7 runs (20 atoms, 54 k-points): from 9 s (bands at 19 k-points) to 59 s (bands at 320 k-points) on 16 vCPUs (AMD EPYC), summing to 3.6 min.", "BoltzTraP2, band interpolation and Boltzmann transport (20 atoms, 6 bands, 469 irreducible k-points): 8 s on 4 vCPUs (Intel Xeon).", "Together these used 58 vCPU-minutes."]}}